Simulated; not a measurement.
{"formula": "InAlSnF6", "space_group": "Cm", "property": "band gap", "method": {"name": "HSE06, without phonons or spin–orbit coupling, but for the values that name the coupling", "program": "dft", "known_error": "In our tests on ten ionic halides to which it gave 4 to 6 eV, HSE06 was 1.1 to 2.6 eV narrower than the measured band gap."}, "notes": ["The change that spin–orbit coupling makes to the gap is from HSE06 made self-consistent with it.", "Coordinates of k are in the reciprocal axes of the conventional cell."], "structure": {"cell": {"a": 9.117, "b": 6.019, "c": 4.92, "beta": 90.42}, "sites": [["In", "2a", 0, 0, 0], ["Al", "2a", 0.3351, 0, 0.4335], ["Sn", "2a", 0.6603, 0, 0.5322], ["F", "2a", 0.2013, 0, 0.6907], ["F", "2a", 0.4958, 0, 0.2008], ["F", "4b", 0.2395, 0.2162, 0.2507], ["F", "4b", 0.4477, 0.2078, 0.6101]], "relaxed_in": "r²SCAN+rVV10", "starting_structure": "a calculated one from the Alexandria database"}, "values": {"band_gap_eV": 4.41, "gap_type": "direct", "valence_top_at": "zone-boundary point k = (1, 0, −0.5)", "conduction_bottom_at": "zone-boundary point k = (1, 0, −0.5)", "least_direct_gap_eV": 4.41, "band_gap_with_spin_orbit_eV": 4.38, "least_direct_gap_with_spin_orbit_eV": 4.38}, "ground_state": {"method": "r²SCAN+rVV10", "program": "dft", "energy_above_hull_meV_per_atom": 93, "band_gap_eV": 3.75, "band_gap_with_spin_orbit_eV": 3.71, "magnetic_order": "none"}, "notes_on_the_results": {"notes": ["The valence bands are as high at a point near k = (0.01, 0.55, −0.03), to within 0.01 eV.", "The remaining notes are on the crystal's structure and ground state.", "The crystal's relaxation began in space group P1 with 9 atoms in the primitive cell, and ended within 0.03 Å of the higher symmetry of space group Cm."]}, "run_times": {"this_property": ["HSE06 single point with band energies, 2 runs (9 atoms, 36 k-points): 15 s (bands at 2 k-points) and 20 s (bands at 10 k-points) on 16 vCPUs (AMD EPYC).", "HSE06+SOC single point with band energies (9 atoms, 36 k-points, bands at 2 k-points): 1.8 min on 16 vCPUs (AMD EPYC).", "Together these used 38 vCPU-minutes."]}}